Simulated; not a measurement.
{"formula": "Zn2SiTe4", "space_group": "I-42m", "property": "lattice thermal conductivity", "of": {"temperature_K": 300}, "method": {"name": "the phonons' Boltzmann equation with three-phonon, four-phonon and isotope scattering, and wave-like tunnelling between branches, on forces from r²SCAN+rVV10", "program": "The DFT code, phono3py 4.13 and FourPhonon 1.3, with our own scripts for the force constants", "known_error": "In our test of r²SCAN near 300 K on 44 crystals that are bonded in three dimensions, it lay typically 13% above single crystals' measured values and 50% above polycrystals', and one in ten was off by a factor of 2."}, "notes": ["The crystal is taken as perfectly ordered, and any mixing of its elements on one kind of site, as in a solid solution, would usually lower the conductivity, and greatly if their masses differ widely.", "The conductivity is a mean over directions, for the perfect lattice as it is at 0 K, whether or not that survives to this temperature.", "The force constants were fitted to the forces in 148 randomly displaced supercells, with Born charges found by perturbation theory with r²SCAN.", "The strongest bonds set the cubic forces' share, which says little of a loosely held atom.", "The carriers' medians are weighted by the heat that each mode carries, and that of the free path needn't be the product of the other two. These medians follow whichever modes still carry the heat, so more scattering can raise them.", "Branches are counted from the lowest at each wavevector.", "The phonons' mesh has 1,694 wavevectors, and a listed mode's share of the heat is that of all its equivalent wavevectors together. The modes nearest Γ also stand for the longer waves that the mesh misses, so their shares, and those of the lowest frequencies, depend on the mesh.", "Tunnelling between branches is in the conductivity, and is left out of the shares of the heat and of the medians.", "The grains' walls are taken to scatter every phonon. The values by axis within one grain include tunnelling.", "Wavevectors q are in the reciprocal axes of the conventional cell.", "The values leave out spin–orbit coupling.", "The remaining notes are on the crystal's structure and ground state.", "The gap in r²SCAN+rVV10 is typically 20 to 30% too narrow, by our tests.", "With spin–orbit coupling a gap in r²SCAN+rVV10 is usually too narrow, so it needn't be nearer the real one than the gap without."], "structure": {"cell": {"a": 6.09, "c": 11.241}, "sites": [["Zn", "4d", 0, 0.5, 0.25], ["Si", "2a", 0, 0, 0], ["Te", "8i", 0.2474, 0.2474, 0.3856]], "relaxed_in": "r²SCAN+rVV10", "starting_structure": "a calculated one, made by putting other elements into a structure from the Materials Project or the Crystallography Open Database and relaxing it with the learned potential PET-OMat"}, "values": {"conductivity_W_per_m_K": 5.4, "conductivity_by_axis_W_per_m_K": {"a": 4.7, "b": 4.7, "c": 6.8}, "isotopically_pure_conductivity_W_per_m_K": 5.5, "conductivity_in_100_nm_grains_W_per_m_K": 2.8, "conductivity_by_axis_within_one_100_nm_grain_W_per_m_K": {"a": 2.4, "b": 2.4, "c": 3.6}, "frequency_below_which_heat_is_carried_in_100_nm_grains_cm-1": {"50%": 39, "90%": 75}, "percent_of_heat_by_the_lowest_three_branches_in_100_nm_grains": 74, "lattice_thermal_diffusivity_mm2_per_s": 4.1, "isochoric_heat_capacity_MJ_per_m3_K": 1.31, "heat_carriers": {"median_free_path_nm": 110, "median_speed_km_per_s": 1.8, "median_lifetime_ps": 52, "percent_of_heat_capacity_that_carries_half_the_heat": 1.3}, "frequency_below_which_heat_is_carried_cm-1": {"50%": 32, "90%": 66}, "percent_of_heat_by_frequency_cm-1": {"0 to 10": 6, "10 to 20": 16, "20 to 30": 21, "30 to 40": 28, "40 to 50": 12, "50 to 60": 4, "60 to 70": 4, "70 to 80": 4, "over 80": 3}, "percent_of_heat_by_branch": {"1": 39, "2": 26, "3": 21, "4": 2, "5": 2, "6": 3, "7 to 21": 8}, "modes_that_carry_the_most_heat": [{"branch": 3, "at": "q = (1/11, 0, 1/7)", "equivalent_wavevectors": 8, "frequency_cm-1": 24, "speed_km_per_s": 3.5, "lifetime_ps": 86, "percent_of_heat": 2.9}, {"branch": 1, "at": "q = (1/11, 0, 0)", "equivalent_wavevectors": 4, "frequency_cm-1": 10, "speed_km_per_s": 1.9, "lifetime_ps": 370, "percent_of_heat": 2.4}, {"branch": 3, "at": "q = (1/11, 0, 0)", "equivalent_wavevectors": 4, "frequency_cm-1": 16, "speed_km_per_s": 3.2, "lifetime_ps": 130, "percent_of_heat": 2.3}, {"branch": 1, "at": "q = (1/11, 1/11, 1/7)", "equivalent_wavevectors": 8, "frequency_cm-1": 13, "speed_km_per_s": 2.1, "lifetime_ps": 180, "percent_of_heat": 1.9}, {"branch": 1, "at": "q = (1/11, 0, 1/7)", "equivalent_wavevectors": 8, "frequency_cm-1": 9, "speed_km_per_s": 1.6, "lifetime_ps": 280, "percent_of_heat": 1.9}, {"branch": 3, "at": "q = (0, 0, 1/7)", "equivalent_wavevectors": 2, "frequency_cm-1": 13, "speed_km_per_s": 3.1, "lifetime_ps": 280, "percent_of_heat": 1.9}, {"branch": 3, "at": "q = (1/11, 1/11, 1/7)", "equivalent_wavevectors": 8, "frequency_cm-1": 30, "speed_km_per_s": 3.4, "lifetime_ps": 61, "percent_of_heat": 1.8}, {"branch": 2, "at": "q = (1/11, 0, 0)", "equivalent_wavevectors": 4, "frequency_cm-1": 12, "speed_km_per_s": 2.3, "lifetime_ps": 180, "percent_of_heat": 1.6}], "heat_capacity_weighted_anharmonic_linewidth_percent_of_frequency": 0.96, "cubic_forces_at_classical_thermal_displacements_percent_of_harmonic": 19, "four_phonon_percent_of_heat_carrying_phonons_scattering": 9, "tunnelling_percent_of_conductivity": 1}, "ground_state": {"method": "r²SCAN+rVV10", "program": "dft", "energy_above_hull_meV_per_atom": 13, "magnetic_order": "none"}, "notes_on_the_results": {"notes": ["The conductivity would be 11% higher without four-phonon scattering, and 1% lower in the relaxation-time approximation.", "Our own correction for the longest sound waves, which phono3py's mesh samples poorly, gives 9% of the conductivity.", "By the fitted force constants, the lowest optical mode at Γ is 60 cm⁻¹, with 77% of its kinetic energy on Te and 22% on Zn; and the lowest mode of the waves that double the cell, at q = (1/2, 1/2, 0), is 36 cm⁻¹, with 72% of its kinetic energy on Te and 24% on Zn. Under 40 cm⁻¹ the fit can be off by tens of cm⁻¹, and can hide a weak instability. A mode can be low because its atoms are heavy, so these shares needn't show which atom is held most loosely.", "A separate calculation of its harmonic spectrum, by frozen waves, found no imaginary mode at its own wavevectors."]}, "run_times": {"this_property": ["Drawing of randomly displaced supercells: 2 s on 4 vCPUs (AMD EPYC).", "r²SCAN+rVV10 single point, 114 runs: from 5 s to 24 s (both of those: 28 atoms, 12 k-points) on 16 vCPUs, summing to 21 min.", "r²SCAN+rVV10 single point, 38 runs (21 atoms): from 9 s (9 k-points) to 37 s (12 k-points) on 4 vCPUs, summing to 15 min.", "r²SCAN DFPT permittivity and Born charges with their ground state (7 atoms, 75 k-points, further k-points of its own for the field's response): 59 s on 4 vCPUs (Intel Xeon 6975P-C).", "phono3py and FourPhonon, phonon Boltzmann transport with three-phonon scattering and randomly sampled four-phonon processes, after a fit of force constants to given forces (7 atoms, 1,694 three-phonon q-points): 4.8 min on 16 vCPUs (AMD EPYC).", "Together these used 8.0 vCPU-hours."]}}